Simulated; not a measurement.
{"material": "amorphous In₆₃Ge₂₈Sn₉ oxide", "family": "amorphous oxide semiconductors", "design": {"base": "In", "second": "Sn", "second_percent": 9, "third": "Ge", "third_percent": 28, "fourth": null, "fourth_percent": 0}, "nominal_atomic_percent": {"Ge": 10.43, "In": 23.46, "O": 62.76, "Sn": 3.35}, "method": "One cell of this glass, which learned potentials quenched from the melt and DFT then relaxed. One cell's values scatter about the glass's. Springs kept the hot anions from pairing. So fast a quench leaves more disorder than a real glass has, and the composition may really crystallise or unmix. VASP then calculated the cells in r²SCAN+rVV10 at one k-point, without spin. A cell counts as relaxed if no force is over 0.15 eV/Å. A learned potential proposes how the ions follow a strain or a field, and directions in which it slides are pinned. That can leave one cell's modulus a fifth too high. The moduli are Voigt's averages, an upper bound. Neighbours are counted within 1.32 times the cation's usual distance to its three nearest anions, and their means are over the cations. The mean bond length averages each kind of bond's median. The formation energy is from the elements' crystals and molecules, whose runs had their own cutoff and k-meshes, with no correction. The electrons' responses are plain r²SCAN's. ε∞ is from our DFT code, by perturbation theory on a 3×3×3 mesh, with the cells as VASP had relaxed them. The ions' part of κ is VASP's, with Born charges from a finite field at one k-point. The spectrum is VASP's, of independent electrons on a 3×3×3 mesh, with the empty bands raised by HSE06's shift. Tauc's line is fitted where α is 30,000 to 200,000 per cm, and no gap is given where it ends well below the cells' lowest transitions. The index is at 633 nm, from our DFT code's ε∞, with that spectrum's dispersion.", "check_against_measurements": {"summary": "Against measurements on dense films and bulk glasses of oxides and oxynitrides, this method's mean error, and its root-mean-square error in a change, were: density 1% low and 5% (45 cases); Young's modulus 18% low and 21% (29 cases); index 1% high and 3% (34 cases); dielectric constant κ 3% low and 37% (76 cases); Tauc gap 13% low and 23% (31 cases, and 1 with no value). Over amorphous materials of all sorts, they were 1% high and 2% for 50 bond lengths, and 1% high and 13% for 53 coordination numbers. No formation energy or thermal conductivity was compared. Those cases had ε∞ from VASP's finite field at one k-point, so the index and κ with our DFT code's ε∞ haven't been compared with measurements.", "properties": {"density": {"bar": "met", "least_change_taken_as_resolved": "12%"}, "Young's modulus": {"bar": "missed, with an error in a change of 21% (23% among films), against a bar of 11% and 64% for predicting no change", "least_change_taken_as_resolved": "26%"}, "refractive index": {"bar": "missed, with an error in a change of 4.1% among films, against a bar of 3.5% and 19% for predicting no change", "least_change_taken_as_resolved": "7%"}, "dielectric constant κ": {"bar": "missed, with an error in a change of 37% (45% among films), against a bar of 15% and 90% for predicting no change", "least_change_taken_as_resolved": "57%"}, "mean bond length": {"bar": "missed, with an error in a change of 2.7% among films, against a bar of 2% and 22% for predicting no change", "least_change_taken_as_resolved": "4%"}, "mean coordination number": {"bar": "missed, with an error in a change of 13% (15% among films), against a bar of 10% and 69% for predicting no change", "least_change_taken_as_resolved": "17%"}}}, "atoms_in_the_cell": {"Ge": 10, "In": 24, "O": 64, "Sn": 4}, "density_g_per_cm3": 6.265, "youngs_modulus_gpa": 104.295, "mean_coordination": 5.474, "mean_bond_length_angstrom": 2.081, "formation_energy_ev_per_atom": -1.774, "static_dielectric_constant": 14.137, "refractive_index": 2.074, "bulk_modulus_gpa": 102.146, "shear_modulus_gpa": 39.214, "electronic_dielectric_constant": 4.103, "hse06_gap_between_levels_at_gamma_ev": 2.53, "failures": [], "structure_from_the_learned_potential": {"cubic_cell_side_angstrom": 11.002, "positions_angstrom": {"Ge": [[3.828, 3.582, 4.214], [5.254, 6.245, 10.623], [7.144, 4.368, 8.794], [10.072, 5.546, 8.379], [1.931, 2.618, 7.522], [10.99, 6.714, 2.409], [9.96, 3.16, 6.669], [9.189, 8.923, 8.373], [10.954, 0.239, 0.934], [6.382, 2.251, 2.88]], "In": [[2.496, 5.885, 8.817], [3.454, 8.912, 10.159], [3.809, 0.19, 2.157], [4.378, 3.579, 0.538], [4.331, 10.945, 7.593], [7.551, 10.333, 2.292], [2.323, 1.278, 10.502], [1.631, 3.416, 2.508], [7.135, 9.516, 5.509], [0.452, 8.045, 10.696], [0.007, 3.7, 10.522], [5.647, 0.044, 10.481], [3.297, 6.563, 1.886], [10.378, 0.526, 8.875], [9.766, 1.383, 4.026], [4.08, 8.701, 4.815], [1.875, 6.057, 4.909], [8.378, 6.828, 0.223], [9.14, 4.202, 2.813], [2.23, 0.478, 5.045], [8.154, 2.323, 0.406], [10.327, 9.394, 3.998], [9.461, 6.716, 5.572], [1.228, 8.462, 7.081]], "O": [[5.318, 9.469, 8.92], [4.167, 1.537, 0.462], [5.908, 4.615, 10.087], [4.284, 4.61, 5.615], [6.964, 3.363, 7.194], [5.341, 6.71, 1.365], [8.138, 2.265, 2.777], [10.235, 1.538, 10.865], [6.243, 3.089, 1.349], [2.079, 4.045, 4.524], [2.888, 9.756, 6.383], [10.351, 3.699, 8.476], [8.552, 8.148, 4.458], [3.112, 10.801, 9.336], [3.434, 7.0, 3.926], [10.395, 6.508, 0.781], [10.747, 2.767, 2.754], [2.344, 7.924, 0.639], [3.076, 1.551, 6.67], [10.617, 9.759, 7.675], [0.654, 2.74, 6.315], [7.403, 0.398, 0.505], [5.479, 8.274, 6.289], [5.572, 1.259, 8.817], [1.607, 0.641, 1.415], [0.442, 5.68, 9.556], [3.6, 5.407, 10.924], [0.26, 10.197, 10.55], [8.416, 10.645, 8.801], [8.519, 5.466, 9.299], [5.723, 3.144, 4.254], [5.839, 0.596, 2.913], [9.856, 10.888, 2.22], [7.837, 8.422, 7.341], [1.121, 1.694, 8.836], [9.279, 1.584, 7.265], [2.145, 6.547, 6.859], [9.179, 3.09, 5.062], [3.186, 1.934, 3.652], [9.321, 4.007, 0.657], [0.233, 0.094, 4.794], [8.42, 10.699, 4.262], [0.368, 7.807, 5.193], [1.432, 5.712, 2.488], [9.616, 4.986, 6.672], [0.188, 8.422, 2.415], [9.415, 8.241, 9.971], [1.802, 8.039, 9.058], [4.577, 9.828, 0.749], [10.149, 5.83, 3.702], [2.741, 3.853, 8.396], [6.661, 7.253, 10.071], [6.015, 8.81, 3.719], [10.125, 7.219, 7.637], [6.434, 5.733, 7.612], [3.093, 10.135, 3.715], [1.846, 3.241, 0.379], [6.293, 0.184, 6.486], [7.832, 5.712, 2.004], [7.902, 8.39, 1.693], [4.347, 7.001, 9.178], [3.756, 4.251, 2.509], [7.757, 2.739, 9.395], [7.306, 5.84, 4.71]], "Sn": [[6.033, 7.74, 8.13], [6.225, 4.662, 5.84], [7.052, 7.191, 3.082], [7.341, 1.28, 7.865]]}}, "structure_relaxed_by_dft": {"cubic_cell_side_angstrom": 10.97, "positions_angstrom": {"Ge": [[3.812, 3.575, 4.221], [5.246, 6.237, 10.603], [7.13, 4.353, 8.768], [10.068, 5.529, 8.337], [1.942, 2.604, 7.492], [10.96, 6.669, 2.387], [9.94, 3.144, 6.649], [9.164, 8.894, 8.351], [10.921, 0.269, 0.953], [6.358, 2.237, 2.888]], "In": [[2.499, 5.879, 8.788], [3.458, 8.89, 10.133], [3.811, 0.165, 2.148], [4.363, 3.563, 0.534], [4.32, 10.917, 7.553], [7.522, 10.3, 2.279], [2.316, 1.266, 10.472], [1.635, 3.34, 2.503], [7.089, 9.492, 5.471], [0.462, 8.066, 10.704], [0.009, 3.709, 10.504], [5.655, 0.052, 10.435], [3.276, 6.51, 1.893], [10.334, 0.54, 8.852], [9.715, 1.374, 4.048], [4.033, 8.657, 4.798], [1.809, 6.021, 4.902], [8.365, 6.8, 0.221], [9.117, 4.178, 2.84], [2.209, 0.484, 5.024], [8.128, 2.335, 0.416], [10.29, 9.358, 3.963], [9.39, 6.72, 5.554], [1.217, 8.454, 7.065]], "O": [[5.319, 9.452, 8.882], [4.17, 1.518, 0.461], [5.897, 4.605, 10.07], [4.265, 4.614, 5.619], [6.993, 3.357, 7.153], [5.337, 6.691, 1.393], [8.116, 2.237, 2.77], [10.203, 1.554, 10.839], [6.22, 3.093, 1.362], [2.057, 4.019, 4.517], [2.866, 9.736, 6.363], [10.276, 3.654, 8.456], [8.502, 8.135, 4.407], [3.109, 10.77, 9.302], [3.38, 6.952, 3.926], [10.378, 6.469, 0.751], [10.709, 2.731, 2.761], [2.362, 7.914, 0.661], [3.102, 1.56, 6.63], [10.582, 9.756, 7.653], [0.657, 2.676, 6.281], [7.389, 0.406, 0.509], [5.443, 8.247, 6.264], [5.541, 1.28, 8.773], [1.605, 0.68, 1.447], [0.466, 5.634, 9.508], [3.59, 5.4, 10.903], [0.295, 10.204, 10.532], [8.366, 10.614, 8.786], [8.506, 5.462, 9.247], [5.713, 3.134, 4.268], [5.811, 0.579, 2.93], [9.813, 10.838, 2.218], [7.811, 8.404, 7.299], [1.126, 1.678, 8.799], [9.248, 1.548, 7.206], [2.127, 6.535, 6.839], [9.119, 3.105, 5.051], [3.187, 1.919, 3.641], [9.298, 4.015, 0.679], [0.226, 0.082, 4.769], [8.373, 10.681, 4.261], [0.346, 7.802, 5.177], [1.417, 5.64, 2.447], [9.774, 4.997, 6.6], [0.197, 8.384, 2.381], [9.397, 8.246, 9.967], [1.788, 8.024, 9.045], [4.607, 9.784, 0.747], [10.131, 5.814, 3.708], [2.739, 3.842, 8.384], [6.653, 7.239, 10.044], [5.953, 8.78, 3.687], [10.072, 7.226, 7.63], [6.411, 5.715, 7.589], [3.057, 10.093, 3.695], [1.858, 3.228, 0.371], [6.263, 0.196, 6.444], [7.821, 5.688, 2.012], [7.88, 8.365, 1.673], [4.341, 6.984, 9.144], [3.766, 4.243, 2.51], [7.724, 2.725, 9.374], [7.28, 5.839, 4.708]], "Sn": [[6.019, 7.721, 8.099], [6.208, 4.642, 5.82], [6.986, 7.168, 3.036], [7.316, 1.273, 7.83]]}}, "run_times": ["r²SCAN response to a field in our DFT code, 4 runs (102 atoms): 28 to 34 s each on one H100."]}